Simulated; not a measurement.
{"formula": "PrAuPb", "space_group": "P6_3/mmc", "property": "Bader charges", "method": {"name": "r²SCAN, with Bader's analysis of the density", "program": "our DFT code", "known_error": "In our tests on ten compounds of lanthanides with 4f in the core, our DFT code's charge on the lanthanide was 0.03 to 0.08 e higher than VASP's, and no other element's differed by more."}, "notes": ["A Bader charge is not an oxidation state: in a salt it's usually smaller, and in an alloy it also counts how the atoms share the space.", "Our own script averages the atoms' charges, and gives any maximum of the density on a bond between two like atoms of a non-metal or metalloid to those atoms.", "Electrons between the atoms, as in an electride, count as an atom's unless the density has a maximum there.", "The values leave out spin–orbit coupling.", "The remaining notes are on the crystal's structure and ground state.", "A real form can lie above another if it is made at high pressure or temperature. DFT can also misrank two forms, as r²SCAN puts rutile above anatase, and hcp Co above bcc.", "Pr is calculated as trivalent, with its 4f electrons held in the core, so their moment and levels are left out. Its PAW file is pslibrary's, regenerated with an added f projector that was set by agreement with VASP.", "The ground state's values with spin–orbit coupling are our DFT code's without it, plus the changes that VASP finds in r²SCAN, since our DFT code can't add it with our PAW files that hold 4f electrons in the core."], "structure": {"cell": {"a": 4.817, "c": 8.023}, "sites": [["Pr", "2a", 0, 0, 0], ["Au", "2c", "1/3", "2/3", 0.25], ["Pb", "2d", "1/3", "2/3", 0.75]], "relaxed_in": "r²SCAN", "starting_structure": "a calculated one from the Materials Project"}, "values": {"mean_charges_e": {"Pr": 1.58, "Au": -1.04, "Pb": -0.53}, "mean_basin_volumes_Å3": {"Pr": 22.6, "Au": 28.1, "Pb": 29.8}}, "ground_state": {"method": "r²SCAN", "program": "our DFT code", "energy_above_hull_meV_per_atom": 133, "magnetic_order_without_4f_moments": "none"}, "notes_on_the_results": {"notes": ["The remaining notes are on the crystal's structure and ground state.", "The crystal lies 133 meV per atom above another structure of this formula, one built by analogy with a form of GdAuPb, in space group F-43m."]}, "run_times": {"this_property": ["Our DFT code, r²SCAN single point with Bader charges (6 atoms, 700 k-points): 18 s on 4 vCPUs (AMD EPYC)."]}}